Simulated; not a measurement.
{"formula": "HfZrO4", "space_group": "P-1", "property": "lattice thermal conductivity", "of": {"temperature_K": 300}, "method": {"name": "the phonons' Boltzmann equation with three-phonon, four-phonon and isotope scattering, and wave-like tunnelling between branches, on forces from r²SCAN", "program": "The DFT code, phono3py 4.13 and FourPhonon 1.3, with our own scripts for the force constants", "known_error": "In our test of r²SCAN near 300 K on 44 crystals that are bonded in three dimensions, it lay typically 13% above single crystals' measured values and 50% above polycrystals', and one in ten was off by a factor of 2."}, "notes": ["The conductivity is the ordered model's. Scattering by disorder is left out, so the disordered alloy's may be several times lower, above all where it mixes unlike masses.", "The conductivity is a mean over directions, for the perfect lattice as it is at 0 K, whether or not that survives to this temperature.", "The force constants were fitted to the forces in 142 randomly displaced supercells, with Born charges found by perturbation theory with r²SCAN.", "The strongest bonds set the cubic forces' share, which says little of a loosely held atom.", "The carriers' medians are weighted by the heat that each mode carries, and that of the free path needn't be the product of the other two. These medians follow whichever modes still carry the heat, so more scattering can raise them.", "Branches are counted from the lowest at each wavevector.", "The phonons' mesh has 729 wavevectors, and a listed mode's share of the heat is that of all its equivalent wavevectors together. The modes nearest Γ also stand for the longer waves that the mesh misses, so their shares, and those of the lowest frequencies, depend on the mesh.", "Tunnelling between branches is in the conductivity, and is left out of the shares of the heat and of the medians. Tunnelling isn't calculated again for any figure in grains, with one isotope or without four-phonon scattering.", "The grains' walls are taken to scatter every phonon.", "Wavevectors q are in the reciprocal axes of the conventional cell.", "The values leave out spin–orbit coupling.", "The remaining notes are on the crystal's structure and ground state.", "The gap in r²SCAN is typically 20 to 30% too narrow, by our tests."], "values": {"conductivity_W_per_m_K": 10, "conductivity_by_axis_W_per_m_K": {"a": 9.9, "b": 11, "c": 8.9}, "principal_conductivities_W_per_m_K": [8.3, 10, 11], "isotopically_pure_conductivity_W_per_m_K": 10, "conductivity_in_100_nm_grains_W_per_m_K": 6.8, "lattice_thermal_diffusivity_mm2_per_s": 3.7, "isochoric_heat_capacity_MJ_per_m3_K": 2.68, "heat_carriers": {"median_free_path_nm": 36, "median_speed_km_per_s": 3.2, "median_lifetime_ps": 11, "percent_of_heat_capacity_that_carries_half_the_heat": 1.5}, "frequency_below_which_heat_is_carried_cm-1": {"50%": 79, "90%": 274}, "percent_of_heat_by_frequency_cm-1": {"0 to 50": 25, "50 to 100": 40, "100 to 150": 13, "150 to 200": 8, "200 to 250": 3, "250 to 300": 2, "300 to 350": 1, "350 to 400": 2, "400 to 450": 2, "over 450": 4}, "percent_of_heat_by_branch": {"1": 27, "2": 28, "3": 18, "4": 2, "5": 2, "6": 2, "7 to 36": 21}, "modes_that_carry_the_most_heat": [{"branch": 3, "at": "q = (0, 1/9, 0)", "equivalent_wavevectors": 2, "frequency_cm-1": 51, "speed_km_per_s": 7.0, "lifetime_ps": 32, "percent_of_heat": 2.4}, {"branch": 2, "at": "q = (0, 0, 1/9)", "equivalent_wavevectors": 2, "frequency_cm-1": 24, "speed_km_per_s": 3.6, "lifetime_ps": 97, "percent_of_heat": 1.9}, {"branch": 3, "at": "q = (1/9, 0, 0)", "equivalent_wavevectors": 2, "frequency_cm-1": 48, "speed_km_per_s": 6.4, "lifetime_ps": 26, "percent_of_heat": 1.7}, {"branch": 1, "at": "q = (1/9, 0, 0)", "equivalent_wavevectors": 2, "frequency_cm-1": 24, "speed_km_per_s": 3.2, "lifetime_ps": 93, "percent_of_heat": 1.6}, {"branch": 2, "at": "q = (0, 1/9, 0)", "equivalent_wavevectors": 2, "frequency_cm-1": 29, "speed_km_per_s": 4.0, "lifetime_ps": 52, "percent_of_heat": 1.3}, {"branch": 1, "at": "q = (1/9, 0, 1/9)", "equivalent_wavevectors": 2, "frequency_cm-1": 34, "speed_km_per_s": 3.6, "lifetime_ps": 62, "percent_of_heat": 1.2}, {"branch": 2, "at": "q = (1/9, 0, 0)", "equivalent_wavevectors": 2, "frequency_cm-1": 30, "speed_km_per_s": 4.0, "lifetime_ps": 48, "percent_of_heat": 1.2}, {"branch": 1, "at": "q = (0, 0, 1/9)", "equivalent_wavevectors": 2, "frequency_cm-1": 24, "speed_km_per_s": 3.4, "lifetime_ps": 65, "percent_of_heat": 1.2}], "heat_capacity_weighted_anharmonic_linewidth_percent_of_frequency": 1.5, "cubic_forces_at_classical_thermal_displacements_percent_of_harmonic": 12, "four_phonon_percent_of_heat_carrying_phonons_scattering": 3, "tunnelling_percent_of_conductivity": 4}, "structure": {"cell": {"a": 5.134, "b": 5.204, "c": 5.313, "alpha": 89.89, "beta": 80.57, "gamma": 89.85}, "sites": [["Hf", "2i", 0.223, 0.4588, 0.2084], ["Zr", "2i", 0.2246, 0.0427, 0.7095], ["O", "2i", 0.0505, 0.7553, 0.9783], ["O", "2i", 0.052, 0.7404, 0.4781], ["O", "2i", 0.429, 0.1673, 0.3436], ["O", "2i", 0.4319, 0.3343, 0.8448]], "relaxed_in": "r²SCAN", "starting_structure": "an ordered model of a disordered alloy, made by putting other elements into a structure from the Materials Project or the Crystallography Open Database and relaxing it with the learned potential PET-OMat"}, "ground_state": {"method": "r²SCAN", "program": "dft", "energy_above_hull_meV_per_atom": 0, "magnetic_order": "none"}, "notes_on_the_results": {"notes": ["The direction of the lowest principal value lies 29° from c.", "The conductivity would be 3% higher without four-phonon scattering, and unchanged in the relaxation-time approximation.", "Our own correction for the longest sound waves, which phono3py's mesh samples poorly, gives 11% of the conductivity.", "A separate calculation of its harmonic spectrum, by frozen waves, found no imaginary mode at its own wavevectors."]}, "run_times": {"this_property": ["Drawing of randomly displaced supercells: 2 s on 4 vCPUs (AMD EPYC).", "r²SCAN single point, 52 runs: from 8 s (60 atoms, 2×2×2 k-mesh) to 19 s (60 atoms, 12 k-points) on 16 vCPUs (AMD EPYC), summing to 10 min.", "r²SCAN single point, 94 runs: from 10 s (36 atoms, 6 k-points) to 31 s (60 atoms, 6 k-points) on 4 vCPUs (AMD EPYC), summing to 31 min.", "r²SCAN DFPT permittivity and Born charges with their ground state (12 atoms, 72 k-points, further k-points of its own for the field's response): 8 s on 16 vCPUs (AMD EPYC).", "phono3py and FourPhonon, phonon Boltzmann transport with three-phonon scattering and randomly sampled four-phonon processes, after a fit of force constants to given forces (12 atoms, 729 three-phonon q-points): 6.3 min on 16 vCPUs (AMD EPYC).", "Together these used 6.6 vCPU-hours."]}}